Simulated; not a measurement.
{"conductor": "NiSi (MnP type)", "space_group": "Pnma", "boundary": "(011) twin boundary", "disorientation_deg": 62, "guest": "Cu in place of Si", "series": ["The resistance that guests add to the (011) twin boundary of NiSi (MnP type)", "The resistance that Cu adds to conductors' grain boundaries"], "method": "Landauer transmission at zero bias between two semi-infinite perfect crystals, from plane-wave PAW DFT in our DFT code, in r²SCAN, PBEsol and LAK (the meta-GGA of Lebeda, Aschebrock and Kümmel), all on one structure. The junction's potential comes from a slab of 140 atoms, with about 15 Å or more of each crystal, k-points that span 38 Å or more, a Gaussian smearing of 0.1 eV and no search for lower electronic states. Each crystal's potential comes from a bulk run of its own. The plane waves fade out smoothly around 480 eV in r²SCAN, 360 eV in PBEsol and 570 eV in LAK. The conductance per area, G, is averaged over the electrons' energies at 300 K, with the atoms at rest, and is summed over 741 inequivalent k-points in r²SCAN, which the program refined. With G₁ and G₂ the perfect crystals' ballistic conductances, the specific resistance is 1/G − (1/G₁ + 1/G₂)/2, a formula that takes the arriving electrons' directions to be randomised. 1 fΩ m² is 10⁻¹⁵ Ω m². Those sizes and methods are of the cell with 3.01 guests per nm². The clean boundary has the same cutoffs, in its own repeat.", "structure_found_by": "The clean boundary is flat, ordered and at 0 K. 854 trials on interatomic potentials, ranked by the learned potential PET-MAD, proposed its forms, at the crystal's own composition. r²SCAN relaxed the best in a periodic bicrystal, whose boundaries are about 14 Å apart, and this is the lowest that ended soundly, or the simplest that ties with it. It was then set between two perfect crystals at r²SCAN's lattice, which were held at the offset of that bicrystal's grains, and r²SCAN relaxed the 20 Å between them again, in a slab with about 7 Å or more of each. At 1.51 guests per nm², a learned potential proposed the guest's sites, r²SCAN relaxed 2 of them, and the lowest sound one was taken. Each denser cell starts from that site in a smaller repeat, with no new search, so it needn't be the lowest form at its coverage, and whether it would form wasn't calculated. Every cell was relaxed as a bicrystal with guests at one of its two boundaries, whose grains could part and slide, and then between perfect crystals as the clean one was. The guests are an ordered array, and not a random one. The dilute guest had no moment over 0.1 μB, so no cell has spin.", "tests": "On 15 ordered grain boundaries in 11 conductors, 25 Å of each crystal in the slab changed the resistance by at most 0.5%. Relaxing a region about 10 Å thicker around each of those boundaries changed its resistance by at most 2%. As a second code, SIESTA with TBtrans repeated 200 of our smaller ordered boundaries in PBEsol, on the same structures and by the same formula. Of those, 95 had a guest, and 183 were drawn at random. It gave no result on 2 more. Our DFT code's whole resistance differed from SIESTA's by a median 1.3%, and by at most 20%. In seven null tests, in which the guest was the host's own atom in a shaken supercell, the resistance came within 1.5% of the clean boundary's, and our margin for a real change is twice that. Without the refined run, what the guests add in the main method moved by a median 0.2% of the clean boundary's resistance, and by at most 3%, in 51 cells of 19 cases. A null test at copper's coherent twin was then 3.6% off, so without that run the margin is 7% at a boundary that reflects under a tenth.", "lab_check": "We found no usable measurement of what a known amount of an impurity adds to a boundary's resistance. On elemental metals' clean boundaries this method missed its lab check, as in earlier studies, since real polycrystals resisted up to several times as much.", "the_dilute_site": {"about": "In r²SCAN, PBEsol and RPBE, on r²SCAN's structures, scaled to each method's lattice, at a fixed length and at 0 K. A negative energy favours the boundary over the guest's lowest such site in the bulk. In 20 tests, twice the area moved such an energy by about 0.04 eV on average (3 to 6% of the mean size), and by 0.2 eV at most. The lab check above isn't of these energies.", "sort": "in place of Si", "distance_from_the_boundary's_plane_A": 1.92, "segregation_energy_eV": {"r²SCAN": 0.1, "PBEsol": 0.1, "RPBE": 0.1}}, "by_coverage": [{"guests_per_nm2": 1.51, "guests'_spacing_along_their_rows_and_between_those_A": [8.3, 8.0], "doubts": ["Some of these results are doubtful; see the notes after them."], "results": {"r²SCAN": {"specific_resistance_fOhm_m2": 2.03, "conductance_per_fOhm_m2": 0.2623, "perfect_crystal's_ballistic_conductance_per_fOhm_m2": 0.563, "percent_of_channels_reflected": 53.4, "program's_estimate_of_the_k_sum's_error_in_the_conductance_percent": 0.7}, "PBEsol": {"specific_resistance_fOhm_m2": 1.97, "conductance_per_fOhm_m2": 0.2688, "perfect_crystal's_ballistic_conductance_per_fOhm_m2": 0.57, "percent_of_channels_reflected": 52.8, "program's_estimate_of_the_k_sum's_error_in_the_conductance_percent": 0.6}, "LAK": {"specific_resistance_fOhm_m2": 2.1, "conductance_per_fOhm_m2": 0.2574, "perfect_crystal's_ballistic_conductance_per_fOhm_m2": 0.559, "percent_of_channels_reflected": 54.0, "program's_estimate_of_the_k_sum's_error_in_the_conductance_percent": 0.7}}, "clean_boundary's_specific_resistance_fOhm_m2": {"r²SCAN": 1.84, "PBEsol": 1.78, "LAK": 1.89}, "added_resistance_fOhm_m2": {"r²SCAN": 0.2, "PBEsol": 0.18, "LAK": 0.21}, "added_as_percent_of_the_clean": {"r²SCAN": 11, "PBEsol": 10, "LAK": 11}, "agreement": "All 3 methods with a value have it raise the resistance, by 10% to 11%.", "in_r²SCAN": {"guest's_neighbours_within_1.25_times_its_shortest_bonds_A": {"Ni": [2.33, 2.34, 2.42, 2.42, 2.46, 2.62], "Si": [2.49, 2.59]}, "widening_over_the_clean_boundary_A": -0.05, "grains'_slide_from_the_start_A": 0.03, "largest_change_in_a_distance_under_3.5_A_from_the_start_A": 0.02, "guest's_Bader_charge_e": 0.04}, "notes_on_the_results": {"doubts": ["In r²SCAN and PBEsol and LAK this cell or the clean one lacks the second, refined self-consistent run, so their difference is less sure."]}}, {"guests_per_nm2": 3.01, "guests'_spacing_along_their_rows_and_between_those_A": [5.1, 6.5], "doubts": ["Some of these results are doubtful; see the notes after them."], "results": {"r²SCAN": {"specific_resistance_fOhm_m2": 2.42, "conductance_per_fOhm_m2": 0.2387, "perfect_crystal's_ballistic_conductance_per_fOhm_m2": 0.563, "percent_of_channels_reflected": 57.6, "program's_estimate_of_the_k_sum's_error_in_the_conductance_percent": 0.7}, "PBEsol": {"specific_resistance_fOhm_m2": 2.32, "conductance_per_fOhm_m2": 0.2456, "perfect_crystal's_ballistic_conductance_per_fOhm_m2": 0.57, "percent_of_channels_reflected": 56.9, "program's_estimate_of_the_k_sum's_error_in_the_conductance_percent": 0.6}, "LAK": {"specific_resistance_fOhm_m2": 2.51, "conductance_per_fOhm_m2": 0.2328, "perfect_crystal's_ballistic_conductance_per_fOhm_m2": 0.56, "percent_of_channels_reflected": 58.4, "program's_estimate_of_the_k_sum's_error_in_the_conductance_percent": 0.7}}, "clean_boundary's_specific_resistance_fOhm_m2": {"r²SCAN": 1.84, "PBEsol": 1.78, "LAK": 1.89}, "added_resistance_fOhm_m2": {"r²SCAN": 0.58, "PBEsol": 0.54, "LAK": 0.62}, "added_as_percent_of_the_clean": {"r²SCAN": 31, "PBEsol": 30, "LAK": 33}, "agreement": "All 3 methods with a value have it raise the resistance, by 30% to 33%.", "in_r²SCAN": {"guest's_neighbours_within_1.25_times_its_shortest_bonds_A": {"Ni": [2.32, 2.34, 2.41, 2.42, 2.45, 2.59], "Si": [2.46, 2.62]}, "widening_over_the_clean_boundary_A": -0.1, "grains'_slide_from_the_start_A": 0.15, "largest_change_in_a_distance_under_3.5_A_from_the_start_A": 0.2, "guest's_Bader_charge_e": 0.03}, "notes_on_the_results": {"doubts": ["In r²SCAN and PBEsol and LAK this cell or the clean one lacks the second, refined self-consistent run, so their difference is less sure."]}}], "the_boundary": {"about": "In r²SCAN, for the clean boundary in the periodic bicrystal. A bond joins unlike atoms within 2.94 Å. An atom is disturbed if its neighbours lie, as a root mean square, over a tenth of the shortest bond from their places in either grain.", "lattice_constants_A": [5.111, 3.345, 5.569], "energy_J_m2": 0.279, "excess_volume_A3_per_A2": 0.04, "repeat's_area_A2": 33.2, "the_boundary's_plane_is": "a glide plane", "disturbed_atoms_per_nm2": 12.0, "net_bonds_missing_per_nm2": 0.0, "shortest_distances_A": {"bicrystal": {"Ni–Ni": 2.6, "Ni–Si": 2.22, "Si–Si": 2.59}, "bulk": {"Ni–Ni": 2.64, "Ni–Si": 2.26, "Si–Si": 2.65}}}, "structure_at_3.01_guests_per_nm2": {"guest's_place_among_the_atoms_between_counted_from_0": 23, "repeat_in_the_plane_A": [[5.111, 0.0, 0.0], [0.0, 6.4961, 0.0]], "lower_crystal": {"fills_the_heights_below_A": 4.325, "vectors_A": [[5.111, 0.0, 0.0], [0.0, 6.4961, 0.0], [0.0, 1.7221, 2.8673]], "atoms_A": [["Ni", 3.875, 1.149, 8.45], ["Ni", 6.352, 4.398, 8.45], ["Ni", 8.907, 3.814, 8.801], ["Ni", 6.43, 0.566, 8.801], ["Si", 4.749, 4.04, 6.714], ["Si", 5.477, 2.514, 9.581], ["Si", 8.033, 0.923, 10.537], ["Si", 7.305, 2.449, 7.67]]}, "atoms_between_A": [["Si", 2.923, 3.956, 4.804], ["Si", 2.195, 0.707, 4.803], ["Ni", 3.872, 5.897, 5.592], ["Ni", 1.241, 2.654, 5.583], ["Ni", 3.795, 2.071, 5.927], ["Ni", 1.319, 5.315, 5.93], ["Si", 0.362, 0.767, 6.689], ["Si", 4.759, 4.008, 6.719], ["Si", 2.185, 2.383, 7.672], ["Si", 2.931, 5.618, 7.681], ["Ni", 3.877, 1.079, 8.428], ["Ni", 1.246, 4.328, 8.464], ["Ni", 1.304, 0.484, 8.746], ["Ni", 3.795, 3.733, 8.781], ["Si", 0.385, 2.44, 9.594], ["Si", 4.745, 5.663, 9.601], ["Si", 2.892, 0.794, 10.472], ["Si", 2.172, 4.033, 10.601], ["Ni", 3.859, 2.683, 11.201], ["Ni", 1.251, 6.005, 11.209], ["Ni", 1.397, 2.101, 11.636], ["Ni", 3.716, 5.506, 11.644], ["Si", 4.845, 0.856, 12.329], ["Cu", 0.282, 4.099, 12.409], ["Si", 2.991, 2.373, 13.324], ["Si", 2.113, 5.46, 13.334], ["Ni", 3.819, 0.295, 14.233], ["Ni", 1.302, 0.968, 14.254], ["Ni", 1.32, 3.514, 14.418], ["Ni", 3.8, 4.215, 14.446], ["Si", 0.409, 5.534, 15.197], ["Si", 4.716, 2.247, 15.209], ["Si", 2.84, 0.758, 16.196], ["Si", 2.276, 4.028, 16.301], ["Ni", 1.231, 2.099, 16.954], ["Ni", 3.912, 5.351, 16.971], ["Ni", 1.329, 5.898, 17.347], ["Ni", 3.813, 2.631, 17.348], ["Si", 4.781, 0.715, 18.113], ["Si", 0.355, 3.965, 18.125], ["Si", 2.196, 2.311, 19.056], ["Si", 2.931, 5.561, 19.064], ["Ni", 1.252, 0.363, 19.862], ["Ni", 3.879, 3.614, 19.862], ["Ni", 3.805, 0.951, 20.194], ["Ni", 1.327, 4.191, 20.212], ["Si", 0.374, 2.246, 20.978], ["Si", 4.757, 5.5, 20.978], ["Si", 2.204, 0.612, 21.94], ["Si", 2.933, 3.862, 21.945], ["Ni", 1.25, 5.162, 22.724], ["Ni", 3.883, 1.913, 22.722], ["Ni", 1.326, 2.501, 23.059], ["Ni", 3.806, 5.748, 23.063], ["Si", 4.757, 3.801, 23.849], ["Si", 0.376, 0.554, 23.848]], "upper_crystal": {"fills_the_heights_above_A": 24.327, "vectors_A": [[-5.111, 0.0, 0.0], [0.0, -6.4961, 0.0], [0.0, -1.7221, 2.8673]], "atoms_A": [["Ni", 6.36, 0.411, 19.851], ["Ni", 3.883, -2.837, 19.851], ["Ni", 1.328, -2.254, 20.201], ["Ni", 3.805, 0.994, 20.201], ["Si", 5.486, -2.48, 18.115], ["Si", 4.758, -0.954, 20.982], ["Si", 2.202, 0.637, 21.938], ["Si", 2.93, -0.889, 19.07]]}}, "notes_on_the_results": {"doubts": ["In r²SCAN the guest hardly binds to this boundary, if at all, so it wouldn't gather there. Its site lies 1.9 Å from the plane."]}, "run_times": ["r²SCAN relaxation between two leads, in our DFT code (96 atoms): 15 s on one H200.", "r²SCAN relaxation of a bicrystal and its third vector, in our DFT code, 4 runs (80 to 160 atoms): 22 to 177 s each on 32 vCPUs (AMD EPYC, AMD EPYC 9755).", "r²SCAN relaxation between two leads, in our DFT code, 2 runs (96 to 192 atoms): 92 to 381 s each on 32 vCPUs (AMD EPYC).", "r²SCAN transmission in our DFT code, 3 runs (140 to 280 atoms): 1,115 to 5,604 s each on 32 vCPUs (AMD EPYC, AMD EPYC 9755).", "PBEsol transmission in our DFT code, 3 runs (140 to 280 atoms): 1,301 to 10,989 s each on 32 vCPUs (AMD EPYC 9755, Intel Xeon).", "LAK transmission in our DFT code, 2 runs (140 to 280 atoms): 76 to 368 s each on one H100.", "LAK transmission in our DFT code (140 atoms): 2,190 s on 32 vCPUs (AMD EPYC)."]}